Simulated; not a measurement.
{"formula": "InSbO3", "space_group": "R3m", "property": "relaxed structure and formation energy", "method": {"name": "r²SCAN", "program": "dft", "known_error": "On oxides and halides in our tests, it missed measured formation enthalpies by 0.07 eV per atom and volumes by 1% on average. Its competing phases and elements may have used any of our builds. Put on one zero, their energies agreed within 0.13 meV per atom in nine of ten, but about one magnetic run in fifty ended in another state."}, "notes": ["A learned potential took the relaxation's first steps, and DFT finished it. No distortion of lower symmetry was looked for, except any that an order of spins or orbitals brings, so the crystal may be unstable against one.", "The values with spin–orbit coupling rest on a further run, with no atom moved. All the others leave it out.", "The hull is built from a list of measured and predicted phases of these elements, in the same method. Most of those were relaxed by a learned potential and then loosely by DFT, which in a few left the potential's cell as it was.", "Our list of phases has no other structure of this formula, so none was compared.", "The gap in r²SCAN is typically 20 to 30% too narrow, by our tests."], "values": {"formation_energy_eV_per_atom": -1.551, "energy_above_hull_meV_per_atom": 78, "cohesive_energy_eV_per_atom": 4.24, "band_gap_eV": 3.44, "gap_is_direct": false, "least_direct_gap_eV": 4.14, "density_g_per_cm3": 5.99, "volume_Å3_per_atom": 15.78, "magnetic_order": "none", "formation_energy_with_spin_orbit_eV_per_atom": -1.543, "band_gap_with_spin_orbit_eV": 3.43, "least_direct_gap_with_spin_orbit_eV": 4.14, "dimensions_of_bonding": 3, "is_polar": true, "nearest_neighbours_Å": {"Sb–O": 2.0, "In–O": 2.09}, "neighbours": {"In": "6 O (3 at 2.09 and 3 at 2.30 Å) [InO₆ octahedron, angles 70 to 105°]", "Sb": "3 O at 2.00 Å [SbO₃ trigonal pyramid]", "O": "1 Sb at 2.00 Å and 2 In at 2.09 and 2.30 Å"}, "shortest_distances_of_other_pairs_Å": {"In–Sb": 3.0}, "lowest_mixture_of_other_formulas": [{"formula": "In2O3", "space_group": "Ia-3", "share_of_atoms": 0.5, "formation_energy_eV_per_atom": -1.851, "structure_is_from": "the Materials Project"}, {"formula": "Sb2O3", "space_group": "Fd-3m", "share_of_atoms": 0.5, "formation_energy_eV_per_atom": -1.406, "structure_is_from": "the Materials Project"}], "energy_above_that_mixture_meV_per_atom": 78}, "structure": {"cell": {"a": 5.961, "c": 7.694}, "sites": [["In", "3a", 0, 0, 0], ["Sb", "3a", 0, 0, 0.3898], ["O", "9b", 0.1853, 0.8147, 0.8895]], "relaxed_in": "r²SCAN", "before_relaxation": {"source": "a calculated one from the Open Quantum Materials Database", "space_group": "R3m", "cell": {"a": 5.951, "c": 7.623}, "sites": [["In", "3a", 0, 0, 0], ["Sb", "3a", 0, 0, 0.3964], ["O", "9b", 0.1854, 0.8146, 0.8888]]}}, "notes_on_the_results": {"notes": ["Through its 6 O, In shares a face with 1 Sb, and corners with 6 In (In–O–In 156°) and 3 Sb. Through its 3 O, Sb shares a face with 1 In, and corners with 3 In.", "The formation energy is relative to tetragonal In, rhombohedral Sb and O₂ molecules.", "No moments survive from a start with parallel spins.", "The band gap is indirect, from a point near k = (0.36, 0.35, 0) to Γ. The least direct gap lies at Γ. Here k is in the reciprocal axes of the conventional cell."]}, "run_times": {"relaxation_and_ground_state": ["The learned potential PET-MAD, first guess at the structure, which DFT may not use (5 atoms): 10 s on 4 vCPUs (Intel Xeon).", "r²SCAN single point, 3 runs (5 atoms): from 3 s (108 k-points) to 9 s (500 k-points) on 4 vCPUs, summing to 18 s.", "r²SCAN relaxation (5 atoms, 112 k-points, 6 steps): 8 s on 4 vCPUs (Intel Xeon).", "r²SCAN single point with band energies, 3 runs (5 atoms, 108 k-points): from 4 s (bands at 15 k-points) to 8 s (bands at 101 k-points) on 4 vCPUs, summing to 18 s.", "r²SCAN+SOC single point with band energies (5 atoms, 108 k-points, bands at 9 k-points): 8 s on 4 vCPUs (Intel Xeon).", "Together these used 4.1 vCPU-minutes."]}}